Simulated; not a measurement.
{"formula": "Sr2Pt2Ge", "space_group": "Fdd2", "property": "surface energy and work function", "of": {"face": "(1 0 0)", "termination": "half a plane of Ge, with Sr at 0.84 Å beneath it as cut"}, "method": {"name": "r²SCAN on a slab", "program": "dft", "known_error": "In our r²SCAN tests, work functions were 0.2 eV too low on average and up to 0.7 (37 faces of 16 crystals), and five elements' mean surface energies within 21% of measurement; compounds' are untested."}, "notes": ["The surface stress is rough: in our test on one face of a metal, it went from 0.8 to 1.9 N/m with the mesh and the thickness.", "The cut leaves half of one plane on each side, and a face that ends in a whole plane can have very different values.", "The cut breaks 12.8 Sr–Pt (3.12 to 3.25 Å), 10.6 Sr–Ge (3.30 to 3.65 Å), 10.6 Sr–Sr (3.68 to 3.84 Å), 4.3 Pt–Ge (2.54 to 2.55 Å) and 4.3 Pt–Pt (2.92 Å) bonds per nm², besides 2.1 Sr–Ge (3.75 Å) contacts, for the two new faces together.", "The slab is bare and stoichiometric. A learned potential (PET-OMat) chose its cut and starting positions, from which r²SCAN relaxed it. A reconstruction may have been missed, and no other thickness was tried.", "The values leave out spin–orbit coupling."], "values": {"surface_energy_J_per_m2": 0.89, "work_function_eV": 2.96, "tensile_surface_stress_averaged_over_directions_N_per_m": 1.3, "outer_atoms_move_out_from_slab_middle_A": {"Ge": -0.32}}, "structure": {"cell": {"a": 10.074, "b": 15.968, "c": 5.889}, "sites": [["Sr", "16b", 0.0831, 0.203, 0], ["Pt", "16b", 0.0913, 0.1269, 0.4989], ["Ge", "8a", 0, 0, 0.2857]], "relaxed_in": "r²SCAN", "starting_structure": "a guess, made by putting other elements into another crystal's structure, and relaxing or resizing it with learned potentials", "slab": {"atoms": 60, "thickness_A": 15.1, "surface_cell": {"a": 5.89, "b": 15.97, "gamma": 90.0}}}, "ground_state": {"method": "r²SCAN", "program": "dft", "energy_above_hull_meV_per_atom": 18, "magnetic_order": "none"}, "notes_on_the_results": {"notes": ["Another cut of this face gives 0.89 J/m², as the mean of its two sides.", "Another cut of this face gives 0.88 J/m², as the mean of its two sides."]}, "run_times": {"this_property": ["The learned potential PET-OMat, first guess at the structure, which DFT may not use (10 atoms): 10 s on 4 vCPUs (AMD EPYC).", "The learned potential PET-OMat, screening and relaxations of candidate slabs, 3 runs (at most 112 atoms): from 51 s (1 face) to 3.1 min (13 faces) on 16 vCPUs, summing to 4.9 min.", "r²SCAN relaxation in a fixed cell, 7 runs (cell with vacuum): from 50 s (20 atoms, 49 k-points, 6 steps) to 4.4 min (60 atoms, 20 k-points, 6 steps) on 16 vCPUs, summing to 17 min.", "r²SCAN single point, 14 runs: from 36 s (10 atoms, 900 k-points) to 7.5 min (60 atoms, 30 k-points, cell with vacuum) on 16 vCPUs, summing to 37 min.", "Together these used 16 vCPU-hours.", "These runs were for 7 cuts of its faces together."]}}